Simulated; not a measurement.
{"formula": "Ag2SnGeSe4", "space_group": "Pmn2_1", "property": "electric field gradients and quadrupole couplings", "method": {"name": "r²SCAN+rVV10", "program": "dft", "known_error": "In our tests on 74 crystals, 83 quadrupole couplings of various elements lay typically 10% from the measured ones, and within 25% four times in five, though small ones can be far off."}, "notes": ["The gradients are for atoms at rest. Vzz is the tensor's principal value of largest size. A coupling is the size of eQVzz/h, for the isotope's tabulated quadrupole moment Q (Stone, IAEA, INDC(NDS)-0833, 2021). A site's number counts its element's sites in the structure's order.", "Spin–orbit coupling is left out, which can move the gradients at and beside Sn. In our tests it moved some heavy elements' by next to nothing, and Bi's in Bi₂Se₃ by over half.", "The remaining notes are on the crystal's structure and ground state.", "r²SCAN+rVV10 puts Cu's and Ag's filled d levels too high, so such a compound's gap is typically 0.6 to 1.1 eV too narrow, and can close."], "caution": "Some of these results are doubtful; see the notes after them.", "values": {"sites": {"Ag": {"Vzz_1e21_V_per_m2": 3.83, "asymmetry": 0.98}, "Sn": {"Vzz_1e21_V_per_m2": -9.77, "asymmetry": 0.12}, "Ge": {"Vzz_1e21_V_per_m2": 2.66, "asymmetry": 0.81, "Vzz_axis": "at 84° to its shortest bond (to Se)", "isotope": "73Ge", "quadrupole_coupling_size_MHz": 12.6, "highest_NQR_line_MHz": 1.98}, "Se1": {"Vzz_1e21_V_per_m2": 20.3, "asymmetry": 0.75}, "Se2": {"Vzz_1e21_V_per_m2": 23.0, "asymmetry": 0.39}, "Se3": {"Vzz_1e21_V_per_m2": 32.8, "asymmetry": 0.03}}}, "structure": {"cell": {"a": 9.59, "b": 6.735, "c": 6.461}, "sites": [["Ag", "4b", 0.2456, 0.2037, 0], ["Sn", "2a", 0, 0.7373, 0.0349], ["Ge", "2a", 0, 0.3411, 0.4972], ["Se", "2a", 0, 0.3424, 0.1245], ["Se", "2a", 0, 0.6772, 0.6116], ["Se", "4b", 0.2096, 0.186, 0.5951]], "relaxed_in": "r²SCAN+rVV10", "starting_structure": "a calculated one from the Alexandria database"}, "ground_state": {"method": "r²SCAN+rVV10", "program": "dft", "energy_above_hull_meV_per_atom": 37, "magnetic_order": "none"}, "notes_on_the_results": {"notes": ["By Löwdin's projections, Ge's p orbital along the axis of Vzz holds 0.74 electrons, and the two across it 0.76 each on average. These counts move charge from anions to cations, so they compare only between sites with like neighbours, and to about 0.03 electron. In our tests an imbalance of under 0.2 electron followed the gradient poorly.", "Where the asymmetry is near 1, Vzz's sign and axis say little."]}, "run_times": {"this_property": ["r²SCAN+rVV10 single point with electric field gradients (16 atoms, 96 k-points): 21 s on 16 vCPUs (AMD EPYC).", "r²SCAN+rVV10 single point (16 atoms, 96 k-points): 24 s on 16 vCPUs (AMD EPYC).", "Together these used 12 vCPU-minutes."]}}